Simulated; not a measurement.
{"series": "Impurities in place of O at interface 1, in a stack of amorphous Al₂O₃ between TiN(001) electrodes, by the element", "what_changes": "the element", "about": "These values are gathered from the members' own records, and the series may have further members that aren't given here. A pair of members is compared in the methods that have both. The methods disagree on it if two put it in opposite orders, each by more than any stated margin, and it's otherwise too close to tell if one is within that margin. Signs are counted likewise. A percentage is null where the mean size is within the margin. Agreement between methods doesn't show that they're right.", "quantities": [{"quantity": "the formation energy at the electrode's Fermi level, with atoms from their elements, in eV", "methods_and_checks": ["Plane-wave PAW DFT, with waves that fade out about a cutoff of 510 eV and end at 561, a shifted 2×2×1 k-mesh and 0.2 eV of Gaussian smearing, extrapolated to none. The meta-GGA r²SCAN relaxed all the atoms, and so did the screened hybrid HSE06 for a defect that was put over 3.5 Å into the oxide. The other values, with the meta-GGA LAK's and the GGA PBEsol's, are single points on r²SCAN's structures. Each functional's last run had a search for lower electronic states, and a free spin unless a note says otherwise. A hybrid gives the oxide the widest gap of these, and is the least suited to the metal. Against 10 measured barriers for electrons, in stacks with stoichiometric interfaces, HSE06 was 1.34 eV off on average (42% of their size), mostly too low. That failed our check, as it did no better between like cases than predicting no change. Against 8 measured barriers for electrons, in stacks with oxidised interfaces, HSE06 was 0.80 eV off on average (25% of their size), mostly too low. That failed our check, as it did no better between like cases than predicting no change. A defect's shift of the barrier had the measured sign in 9 of 9 cases in HSE06, as a median over sites, though 7 of those medians were under 0.1 eV. No formation energy or size of a shift was checked. The cell is neutral, so any charge on the defect comes from the electrodes, whose Fermi level sets it. Every value is for this cell's 8.6 × 10¹³ defects per cm², with no correction to a lone defect. Inside the oxide that density favours smaller charges, lowers a positive defect's levels and raises a negative one's. No value has vibrations or temperature. In r²SCAN this glass's bands lie about 0.6 eV lower in its middle than near its faces, which a charged defect feels, and which the given edges average out. The site lies 2.2 Å from the electrode's outer plane at interface 1, where O237 had three Al and one Ti."], "members": [{"member": "C", "note": "In r²SCAN the bonding also changed over 5 Å from the defect (Al174–O274), which is particular to this model, and the bands' shifts include that dipole. So the bands' shifts may include about that much of the stack's own rearrangement.", "HSE06": 6.07, "LAK": 6.26, "r²SCAN": 6.35, "PBEsol": 6.5}, {"member": "H", "note": "In r²SCAN Al170 has left its site, 3.7 Å from the electrode's outer plane at interface 1, in the amorphous Al₂O₃, for a place 1.8 Å away and 2.2 Å from the electrode's outer plane at interface 1. So the values are of the defect together with that rearrangement. In r²SCAN the bonding also changed over 5 Å from the defect (O145–Al155 and Al174–O274), which is particular to this model, and the bands' shifts include that dipole. The barrier's shift is this form's, and not the defect's in general. In r²SCAN another form, in which no atom has left its site, is 0.23 eV higher, and at this cell's density shifts it by −0.31 eV instead of +0.17. So the bands' shifts may include about that much of the stack's own rearrangement.", "HSE06": 5.62, "LAK": 6.25, "r²SCAN": 6.07, "PBEsol": 5.49}, {"member": "N", "note": "In r²SCAN the bonding also changed over 5 Å from the defect (Al174–O274), which is particular to this model, and the bands' shifts include that dipole. So the bands' shifts may include about that much of the stack's own rearrangement.", "HSE06": 2.72, "LAK": 2.75, "r²SCAN": 2.81, "PBEsol": 2.84}], "agreement": {"margin": 0.05, "all methods": {"on_each_member's_sign": {"agree": 3, "disagree": 0}, "on_each_pair's_order": {"agree": 2, "disagree": 0, "too_close_to_tell": 1}}, "LAK against HSE06": {"on_each_member's_sign": {"agree": 3, "disagree": 0}, "on_each_pair's_order": {"agree": 2, "disagree": 0, "too_close_to_tell": 1}, "mean_difference": 0.283, "mean_absolute_difference_as_percent_of_the_mean_size": 5.9, "mean_absolute_difference_in_changes_between_members_as_percent_of_their_mean_size": 17.9}, "r²SCAN against HSE06": {"on_each_member's_sign": {"agree": 3, "disagree": 0}, "on_each_pair's_order": {"agree": 3, "disagree": 0}, "mean_difference": 0.273, "mean_absolute_difference_as_percent_of_the_mean_size": 5.7, "mean_absolute_difference_in_changes_between_members_as_percent_of_their_mean_size": 10.7}, "PBEsol against HSE06": {"on_each_member's_sign": {"agree": 3, "disagree": 0}, "on_each_pair's_order": {"agree": 3, "disagree": 0}, "mean_difference": 0.14, "mean_absolute_difference_as_percent_of_the_mean_size": 4.7, "mean_absolute_difference_in_changes_between_members_as_percent_of_their_mean_size": 16.7}}}, {"quantity": "the shift of the electron barrier at the nearer interface, in eV", "methods_and_checks": ["Plane-wave PAW DFT, with waves that fade out about a cutoff of 510 eV and end at 561, a shifted 2×2×1 k-mesh and 0.2 eV of Gaussian smearing, extrapolated to none. The meta-GGA r²SCAN relaxed all the atoms, and so did the screened hybrid HSE06 for a defect that was put over 3.5 Å into the oxide. The other values, with the meta-GGA LAK's and the GGA PBEsol's, are single points on r²SCAN's structures. Each functional's last run had a search for lower electronic states, and a free spin unless a note says otherwise. A hybrid gives the oxide the widest gap of these, and is the least suited to the metal. Against 10 measured barriers for electrons, in stacks with stoichiometric interfaces, HSE06 was 1.34 eV off on average (42% of their size), mostly too low. That failed our check, as it did no better between like cases than predicting no change. Against 8 measured barriers for electrons, in stacks with oxidised interfaces, HSE06 was 0.80 eV off on average (25% of their size), mostly too low. That failed our check, as it did no better between like cases than predicting no change. A defect's shift of the barrier had the measured sign in 9 of 9 cases in HSE06, as a median over sites, though 7 of those medians were under 0.1 eV. No formation energy or size of a shift was checked. The cell is neutral, so any charge on the defect comes from the electrodes, whose Fermi level sets it. Every value is for this cell's 8.6 × 10¹³ defects per cm², with no correction to a lone defect. Inside the oxide that density favours smaller charges, lowers a positive defect's levels and raises a negative one's. No value has vibrations or temperature. In r²SCAN this glass's bands lie about 0.6 eV lower in its middle than near its faces, which a charged defect feels, and which the given edges average out. The site lies 2.2 Å from the electrode's outer plane at interface 1, where O237 had three Al and one Ti."], "members": [{"member": "C", "note": "In r²SCAN the bonding also changed over 5 Å from the defect (Al174–O274), which is particular to this model, and the bands' shifts include that dipole. So the bands' shifts may include about that much of the stack's own rearrangement.", "HSE06": 0.33, "LAK": 0.34, "r²SCAN": 0.32, "PBEsol": 0.3}, {"member": "H", "note": "In r²SCAN Al170 has left its site, 3.7 Å from the electrode's outer plane at interface 1, in the amorphous Al₂O₃, for a place 1.8 Å away and 2.2 Å from the electrode's outer plane at interface 1. So the values are of the defect together with that rearrangement. In r²SCAN the bonding also changed over 5 Å from the defect (O145–Al155 and Al174–O274), which is particular to this model, and the bands' shifts include that dipole. The barrier's shift is this form's, and not the defect's in general. In r²SCAN another form, in which no atom has left its site, is 0.23 eV higher, and at this cell's density shifts it by −0.31 eV instead of +0.17. So the bands' shifts may include about that much of the stack's own rearrangement."}, {"member": "N", "note": "In r²SCAN the bonding also changed over 5 Å from the defect (Al174–O274), which is particular to this model, and the bands' shifts include that dipole. So the bands' shifts may include about that much of the stack's own rearrangement."}]}]}